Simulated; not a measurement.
{"series": "Ions by the loss of Cl from MCl3(OPh), in the gas", "what_changes": "the central atom, M", "about": "These values are gathered from the members' own records, and the series may have further members that aren't given here. A pair of members is compared in the methods that have both. The methods disagree on it if two put it in opposite orders, each by more than any stated margin, and it's otherwise too close to tell if one is within that margin. Signs are counted likewise. A percentage is null where the mean size is within the margin. Agreement between methods doesn't show that they're right.", "quantities": [{"quantity": "the threshold at 0 K of dissociative attachment, with the electron on what is lost, in eV", "methods_and_checks": ["A threshold is the least energy that an electron has to bring for the parts at rest, with no barrier or resonance calculated, and a negative one means that the step gives out energy. Single points in PySCF, in a triple-zeta basis with diffuse functions (quadruple zeta for CCSD(T)), on ωB97X-D3(BJ) structures, with a shared spin–orbit shift and, unless the value is vertical, zero-point energy. A member may never have been made. Each ion has the lowest form that any start reached. Other isomers weren't searched for, and may lie lower. Thresholds of attachment aren't checked against measurements."], "members": [{"member": "e⁻ + TiCl3(OPh) → TiCl2(OPh) + Cl⁻", "ωB97M-V": 0.16, "PBE0-D3(BJ)": 0.4, "r²SCAN-D4": 0.69, "B2GP-PLYP-D3(BJ)": 0.62}, {"member": "e⁻ + ZrCl3(OPh) → ZrCl2(OPh) + Cl⁻", "ωB97M-V": 1.37, "PBE0-D3(BJ)": 1.42, "r²SCAN-D4": 1.44, "B2GP-PLYP-D3(BJ)": 1.52}, {"member": "e⁻ + HfCl3(OPh) → HfCl2(OPh) + Cl⁻", "ωB97M-V": 1.71, "PBE0-D3(BJ)": 1.71, "r²SCAN-D4": 1.71, "B2GP-PLYP-D3(BJ)": 1.81}, {"member": "e⁻ + SiCl3(OPh) → SiCl2(OPh) + Cl⁻", "ωB97M-V": 1.31, "PBE0-D3(BJ)": 1.17, "r²SCAN-D4": 1.1, "B2GP-PLYP-D3(BJ)": 1.24}, {"member": "e⁻ + GeCl3(OPh) → GeCl2(OPh) + Cl⁻", "ωB97M-V": 0.27, "PBE0-D3(BJ)": 0.26, "r²SCAN-D4": 0.17, "B2GP-PLYP-D3(BJ)": 0.33}, {"member": "e⁻ + SnCl3(OPh) → SnCl2(OPh) + Cl⁻", "note": "In the reference determinant of B2GP-PLYP-D3(BJ), SnCl2(OPh) is a mixture of spins (⟨S²⟩ is 0.92, against 0.75 for a pure doublet), which makes B2GP-PLYP-D3(BJ) less sure.", "ωB97M-V": -0.27, "PBE0-D3(BJ)": -0.25, "r²SCAN-D4": -0.31, "B2GP-PLYP-D3(BJ)": -0.13}], "agreement": {"margin": 0.05, "all methods": {"on_each_member's_sign": {"agree": 6, "disagree": 0}, "on_each_pair's_order": {"agree": 14, "disagree": 1}}, "PBE0-D3(BJ) against ωB97M-V": {"on_each_member's_sign": {"agree": 6, "disagree": 0}, "on_each_pair's_order": {"agree": 14, "disagree": 1}, "mean_difference": 0.0267, "mean_absolute_difference_as_percent_of_the_mean_size": 9.0, "mean_absolute_difference_in_changes_between_members_as_percent_of_their_mean_size": 14.4}, "r²SCAN-D4 against ωB97M-V": {"on_each_member's_sign": {"agree": 6, "disagree": 0}, "on_each_pair's_order": {"agree": 14, "disagree": 1}, "mean_difference": 0.0417, "mean_absolute_difference_as_percent_of_the_mean_size": 18.7, "mean_absolute_difference_in_changes_between_members_as_percent_of_their_mean_size": 29.2}, "B2GP-PLYP-D3(BJ) against ωB97M-V": {"on_each_member's_sign": {"agree": 6, "disagree": 0}, "on_each_pair's_order": {"agree": 14, "disagree": 1}, "mean_difference": 0.14, "mean_absolute_difference_as_percent_of_the_mean_size": 19.3, "mean_absolute_difference_in_changes_between_members_as_percent_of_their_mean_size": 20.3}}}, {"quantity": "the threshold at 0 K of dissociative ionisation, in eV", "methods_and_checks": ["A threshold is the least energy that an electron has to bring for the parts at rest, with no barrier or resonance calculated, and a negative one means that the step gives out energy. Single points in PySCF, in a triple-zeta basis with diffuse functions (quadruple zeta for CCSD(T)), on ωB97X-D3(BJ) structures, with a shared spin–orbit shift and, unless the value is vertical, zero-point energy. A member may never have been made. Each ion has the lowest form that any start reached. Other isomers weren't searched for, and may lie lower. The check that follows covers only the members that are marked as within it. On 16 measured thresholds of dissociative ionisation (of halomethanes, three hydrides and three carbonyls), ωB97M-V is off by a mean of 0.25 eV (2.1%), which passes the limit of 3% that was set beforehand, as do its trends."], "members": [{"member": "e⁻ + TiCl3(OPh) → TiCl2(OPh)⁺ + Cl + 2 e⁻", "note": "The triplet of TiCl2(OPh)⁺ lies too close to its singlet to be sure of its spin.", "ωB97M-V": 12.04, "PBE0-D3(BJ)": 11.94, "r²SCAN-D4": 11.95, "B2GP-PLYP-D3(BJ)": 11.91}, {"member": "e⁻ + ZrCl3(OPh) → ZrCl2(OPh)⁺ + Cl + 2 e⁻", "ωB97M-V": 12.14, "PBE0-D3(BJ)": 12.03, "r²SCAN-D4": 12.05, "B2GP-PLYP-D3(BJ)": 12.11}, {"member": "e⁻ + HfCl3(OPh) → HfCl2(OPh)⁺ + Cl + 2 e⁻", "ωB97M-V": 12.43, "PBE0-D3(BJ)": 12.33, "r²SCAN-D4": 12.39, "B2GP-PLYP-D3(BJ)": 12.4}, {"member": "e⁻ + SiCl3(OPh) → SiCl2(OPh)⁺ + Cl + 2 e⁻", "ωB97M-V": 12.03, "PBE0-D3(BJ)": 12.02, "r²SCAN-D4": 12.03, "B2GP-PLYP-D3(BJ)": 11.95}, {"member": "e⁻ + GeCl3(OPh) → GeCl2(OPh)⁺ + Cl + 2 e⁻", "ωB97M-V": 11.84, "PBE0-D3(BJ)": 11.78, "r²SCAN-D4": 11.78, "B2GP-PLYP-D3(BJ)": 11.77}, {"member": "e⁻ + SnCl3(OPh) → SnCl2(OPh)⁺ (rearranged) + Cl + 2 e⁻", "note": "SnCl2(OPh)⁺ has 1 new Cl–C contact at a bonding distance (1.79 Å). So this value isn't comparable with an intact ion's.", "ωB97M-V": 10.82, "PBE0-D3(BJ)": 10.8, "r²SCAN-D4": 10.93, "B2GP-PLYP-D3(BJ)": 10.8}], "agreement": {"margin": 0.05, "all methods": {"on_each_member's_sign": {"agree": 6, "disagree": 0}, "on_each_pair's_order": {"agree": 13, "disagree": 0, "too_close_to_tell": 2}}, "PBE0-D3(BJ) against ωB97M-V": {"on_each_member's_sign": {"agree": 6, "disagree": 0}, "on_each_pair's_order": {"agree": 13, "disagree": 0, "too_close_to_tell": 2}, "mean_difference": -0.0667, "mean_absolute_difference_as_percent_of_the_mean_size": 0.6, "mean_absolute_difference_in_changes_between_members_as_percent_of_their_mean_size": 8.7}, "r²SCAN-D4 against ωB97M-V": {"on_each_member's_sign": {"agree": 6, "disagree": 0}, "on_each_pair's_order": {"agree": 13, "disagree": 0, "too_close_to_tell": 2}, "mean_difference": -0.0283, "mean_absolute_difference_as_percent_of_the_mean_size": 0.5, "mean_absolute_difference_in_changes_between_members_as_percent_of_their_mean_size": 14.4}, "B2GP-PLYP-D3(BJ) against ωB97M-V": {"on_each_member's_sign": {"agree": 6, "disagree": 0}, "on_each_pair's_order": {"agree": 14, "disagree": 0, "too_close_to_tell": 1}, "mean_difference": -0.06, "mean_absolute_difference_as_percent_of_the_mean_size": 0.5, "mean_absolute_difference_in_changes_between_members_as_percent_of_their_mean_size": 8.3}}}, {"quantity": "the threshold at 0 K of dissociative attachment, with the electron on what remains, in eV", "methods_and_checks": ["A threshold is the least energy that an electron has to bring for the parts at rest, with no barrier or resonance calculated, and a negative one means that the step gives out energy. Single points in PySCF, in a triple-zeta basis with diffuse functions (quadruple zeta for CCSD(T)), on ωB97X-D3(BJ) structures, with a shared spin–orbit shift and, unless the value is vertical, zero-point energy. A member may never have been made. Each ion has the lowest form that any start reached. Other isomers weren't searched for, and may lie lower. Thresholds of attachment aren't checked against measurements."], "members": [{"member": "e⁻ + TiCl3(OPh) → TiCl2(OPh)⁻ + Cl", "ωB97M-V": 1.96, "PBE0-D3(BJ)": 2.24, "r²SCAN-D4": 2.76, "B2GP-PLYP-D3(BJ)": 2.52}, {"member": "e⁻ + ZrCl3(OPh) → ZrCl2(OPh)⁻ + Cl", "ωB97M-V": 3.73, "PBE0-D3(BJ)": 3.9, "r²SCAN-D4": 3.93, "B2GP-PLYP-D3(BJ)": 3.87}, {"member": "e⁻ + HfCl3(OPh) → HfCl2(OPh)⁻ + Cl", "ωB97M-V": 4.09, "PBE0-D3(BJ)": 4.15, "r²SCAN-D4": 4.28, "B2GP-PLYP-D3(BJ)": 4.12}, {"member": "e⁻ + SiCl3(OPh) → SiCl2(OPh)⁻ + Cl", "ωB97M-V": 1.98, "PBE0-D3(BJ)": 2.01, "r²SCAN-D4": 2.1, "B2GP-PLYP-D3(BJ)": 2.02}, {"member": "e⁻ + GeCl3(OPh) → GeCl2(OPh)⁻ + Cl", "ωB97M-V": 0.02, "PBE0-D3(BJ)": 0.09, "r²SCAN-D4": 0.08, "B2GP-PLYP-D3(BJ)": 0.09}, {"member": "e⁻ + SnCl3(OPh) → SnCl2(OPh)⁻ + Cl", "ωB97M-V": -0.55, "PBE0-D3(BJ)": -0.53, "r²SCAN-D4": -0.53, "B2GP-PLYP-D3(BJ)": -0.64}], "agreement": {"margin": 0.05, "all methods": {"on_each_member's_sign": {"agree": 5, "disagree": 0, "too_close_to_tell": 1}, "on_each_pair's_order": {"agree": 14, "disagree": 0, "too_close_to_tell": 1}}, "PBE0-D3(BJ) against ωB97M-V": {"on_each_member's_sign": {"agree": 5, "disagree": 0, "too_close_to_tell": 1}, "on_each_pair's_order": {"agree": 14, "disagree": 0, "too_close_to_tell": 1}, "mean_difference": 0.105, "mean_absolute_difference_as_percent_of_the_mean_size": 5.1, "mean_absolute_difference_in_changes_between_members_as_percent_of_their_mean_size": 5.0}, "r²SCAN-D4 against ωB97M-V": {"on_each_member's_sign": {"agree": 5, "disagree": 0, "too_close_to_tell": 1}, "on_each_pair's_order": {"agree": 14, "disagree": 0, "too_close_to_tell": 1}, "mean_difference": 0.232, "mean_absolute_difference_as_percent_of_the_mean_size": 11.3, "mean_absolute_difference_in_changes_between_members_as_percent_of_their_mean_size": 12.8}, "B2GP-PLYP-D3(BJ) against ωB97M-V": {"on_each_member's_sign": {"agree": 5, "disagree": 0, "too_close_to_tell": 1}, "on_each_pair's_order": {"agree": 14, "disagree": 0, "too_close_to_tell": 1}, "mean_difference": 0.125, "mean_absolute_difference_as_percent_of_the_mean_size": 7.5, "mean_absolute_difference_in_changes_between_members_as_percent_of_their_mean_size": 10.5}}}]}